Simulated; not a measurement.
{"material": "amorphous SiO₂/largely crystalline HfO₂ with an oxide layer of 75% Ti and 25% Pm", "family": "dipole layers between amorphous silica and largely crystalline hafnia", "design": {"dopant": "Ti", "codopant": "Pm", "share": 25}, "added_cations_1e14_per_cm2": {"Pm": 1.81, "Ti": 5.44}, "method": "Learned potentials made this structure. NEP89 quenched the two films, and PET-MAD relaxed them, and then, with every mass set to 25 u, melted the middle of the stack at 5000 K, held it at 3200 K for 4.5 ps, cooled it to 1400 K in 9 ps and then to 100 K, and relaxed it. r²SCAN in our DFT code at 500 eV (PAW, Γ point, dipole correction) then relaxed it for up to 12 steps, towards 0.12 eV/Å. Atoms tagged 0 stayed where the potentials put them, and those tagged 2 moved as one body. The undoped stacks' and crystalline oxides' values were calculated beforehand in our DFT code, with the same PAW files. A threshold shift is the vacuum step of a blank, which is the same stack with a layer of HfO₂, less this stack's. The learned potential is poor for open 4f shells, so it melted La in place of Pm, and only the DFT relaxation tells the two apart. There Pm is trivalent, with its 4f electrons held in the core, so their levels are left out of the gap.", "check_against_measurements": "This method missed its check: for six elements, differences between mean shifts were 0.32 V off, where 0.25 was allowed and predicting no change gives 0.44. That supports a large change's direction, and not its size. The other quantities are unchecked. No measured shift was compared for Pm. Measured with Ti alone, in other stacks: about +0.25 V for 1 nm of its oxide (Maeng et al., Applied Physics Letters 96, 082905, 2010).", "limits": "There is no silicon channel, gate metal or fixed charge, and the layer was put at the interface by hand. The potentials have no explicit long-range electrostatics. PET-MAD's energies favour large dipoles more than r²SCAN's do, so it probably exaggerates differences between layers. The slab's free faces can set its gap. The melt's height is fixed by an assumed volume for each oxide, which the added thickness mostly repeats.", "note": "This is one small glass. Its step scatters from glass to glass by 0.6 to 1.2 V, depending on the layer, so only the mean of many is a prediction. A state's shares are as our DFT code divides it among the atoms, and another division would give other shares.", "caution": "Some of these results are doubtful; see the notes after them.", "zero_of_the_shifts": "The blank only adds HfO₂ to HfO₂, which should shift nothing, yet its vacuum step lies 0.26 ± 0.05 V from that of the stack with no layer, for an unknown cause. So the zero of these shifts is unsure by about that much, and those from the blank were mostly more negative than the measured ones. This layer's mean shift is negative from the blank and positive from the stack with no layer, so the calculation doesn't show which way it moves a threshold.", "threshold_shift_of_all_cells_V": {"mean": -0.133, "standard_error": 0.073, "cells": 127, "mean_from_the_stack_with_no_layer": 0.135}, "r2SCAN": {"vacuum_step_hafnia_less_silica_eV": -1.117, "slab_gap_eV": 2.924, "highest_filled_state_shares": {"O": 0.94, "Si": 0.0, "Hf": 0.05, "Ti": 0.01, "Pm": 0.0}, "lowest_empty_state_shares": {"O": 0.2, "Si": 0.0, "Hf": 0.05, "Ti": 0.76, "Pm": 0.0}, "threshold_shift_V": -0.028, "largest_force_left_eV_per_angstrom": 0.05, "dopants": {"Pm": {"effective_coordination_number": 5.48, "oxygen_bond_angstrom": 2.382, "share_of_its_oxygens_on_Si": 0.54, "share_of_its_oxygens_on_Hf": 0.54}, "Ti": {"effective_coordination_number": 4.25, "oxygen_bond_angstrom": 1.856, "share_of_its_oxygens_on_Si": 0.35, "share_of_its_oxygens_on_Hf": 0.48}}, "Si_O_Si_bridges": 42, "oxygens_on_one_Si": 12, "O_O_bonds": 0}, "structure_from_the_learned_potentials": {"cell_angstrom": [10.5, 10.5, 29.0], "elements": "O O O O O O O O O Si O O Si Si O Si Si Si O O O O O O O Si O O O O O Si O O O O O O O O O O Si Si Si O Si O O O Si O O O Si Si O O Si Si Si O Si O Si Si O O Si O Si Si O Hf O O Hf Hf Hf O O Hf Hf O O O O Hf O O O O Hf Hf Hf Hf Hf O O O O Hf Hf O O O Hf O Hf O O O Hf Hf O O Hf O O Hf O Hf O O O Hf Hf O O O O O O Hf O O O O O O O O O O O O O O O Ti Pm Pm O Ti O O O O Ti O Ti O O Ti O O Ti", "tags": "01101110110101000101001000100111001000011100110111111101000100000100111121112212122111121122111111222112222212221121222222121221111122122212111111111111111111111111111", "positions_angstrom": [[2.528, 2.356, 7.9], [2.913, 8.505, 11.116], [9.606, 0.66, 10.479], [9.384, 2.866, 5.627], [0.699, 7.743, 13.502], [4.154, 5.348, 15.621], [8.142, 4.867, 14.513], [5.701, 1.542, 8.285], [4.231, 2.064, 10.57], [1.801, 7.994, 10.043], [9.777, 0.232, 5.897], [1.156, 6.732, 10.826], [1.121, 2.605, 8.674], [0.222, 1.566, 11.242], [4.651, 5.591, 5.357], [5.046, 5.304, 8.512], [5.757, 1.38, 6.672], [9.913, 9.704, 9.89], [10.267, 6.33, 7.713], [8.687, 5.74, 17.901], [6.161, 8.542, 8.015], [0.676, 4.146, 8.517], [4.517, 8.271, 13.103], [8.3, 8.687, 6.345], [2.06, 7.514, 8.498], [2.782, 2.344, 6.281], [4.082, 0.132, 12.304], [6.246, 7.569, 5.572], [6.214, 5.723, 7.48], [9.329, 8.593, 10.906], [0.983, 9.372, 9.881], [9.281, 4.418, 11.498], [2.756, 3.814, 5.593], [6.211, 10.37, 6.198], [6.867, 2.035, 10.436], [10.495, 1.789, 7.832], [9.468, 9.701, 8.351], [2.093, 6.323, 6.188], [4.251, 1.66, 6.059], [5.216, 9.163, 10.423], [1.344, 2.029, 10.145], [7.128, 7.596, 10.386], [6.706, 8.83, 6.518], [8.045, 3.649, 6.214], [4.29, 9.081, 11.746], [8.061, 1.671, 12.89], [3.29, 5.213, 6.176], [6.038, 6.249, 14.192], [0.855, 0.758, 12.446], [4.883, 6.655, 9.42], [4.229, 1.751, 12.165], [5.482, 4.014, 9.369], [5.638, 2.525, 12.641], [2.882, 5.999, 13.183], [1.117, 7.121, 7.227], [7.152, 2.557, 11.921], [1.428, 1.684, 5.632], [7.371, 4.934, 5.385], [9.78, 4.975, 8.479], [2.314, 2.62, 14.652], [6.162, 5.963, 5.874], [6.855, 2.518, 6.237], [9.676, 9.382, 6.781], [8.59, 4.231, 7.654], [10.389, 1.69, 6.201], [5.851, 7.978, 9.5], [3.717, 4.89, 7.706], [0.492, 8.458, 6.535], [7.985, 8.129, 11.666], [9.302, 5.136, 10.037], [5.516, 2.414, 9.611], [7.655, 6.409, 14.098], [3.476, 9.158, 23.643], [10.466, 4.362, 17.813], [10.454, 0.755, 20.025], [8.409, 7.439, 15.08], [1.727, 2.757, 23.212], [1.728, 8.006, 23.21], [10.494, 0.906, 16.549], [6.979, 6.717, 23.579], [3.62, 2.67, 18.794], [3.476, 5.342, 22.112], [5.227, 8.005, 23.211], [6.274, 0.754, 14.784], [0.604, 9.313, 15.901], [1.971, 4.969, 17.94], [1.46, 1.313, 15.149], [10.48, 0.092, 22.112], [0.025, 7.819, 19.91], [0.768, 2.443, 17.975], [10.475, 3.908, 23.636], [5.226, 9.472, 21.823], [1.807, 1.34, 19.368], [5.151, 1.529, 19.488], [5.064, 6.928, 19.518], [7.09, 4.388, 18.417], [3.759, 4.262, 17.37], [7.011, 5.673, 20.012], [10.478, 6.718, 23.579], [3.478, 1.468, 23.585], [1.728, 4.222, 21.821], [9.954, 7.671, 16.301], [2.452, 8.832, 17.105], [8.729, 9.476, 21.819], [1.729, 1.495, 21.631], [8.73, 6.747, 21.625], [8.727, 2.755, 23.205], [10.478, 9.16, 23.636], [8.625, 1.585, 19.536], [6.974, 3.906, 23.632], [5.224, 1.493, 21.625], [6.978, 1.466, 23.576], [8.767, 7.067, 19.483], [1.622, 6.64, 19.438], [5.227, 6.744, 21.627], [10.448, 5.579, 15.973], [5.225, 2.756, 23.206], [8.726, 4.225, 21.818], [8.733, 1.496, 21.623], [10.476, 5.341, 22.11], [1.73, 6.744, 21.627], [6.977, 0.09, 22.11], [3.513, 0.34, 19.995], [3.477, 3.909, 23.638], [8.882, 3.334, 18.619], [6.976, 5.342, 22.11], [3.477, 0.091, 22.116], [0.073, 5.273, 19.755], [6.44, 9.02, 16.637], [8.735, 0.531, 17.809], [3.459, 5.759, 20.071], [3.475, 7.978, 18.679], [1.73, 9.47, 21.819], [8.728, 8.008, 23.207], [6.859, 8.164, 19.306], [3.477, 6.717, 23.582], [10.477, 1.467, 23.582], [5.225, 4.223, 21.816], [1.073, 7.397, 17.58], [6.978, 9.158, 23.636], [7.067, 0.241, 19.917], [6.697, 2.83, 19.646], [5.25, 5.552, 18.138], [9.148, 0.27, 15.068], [7.515, 9.337, 12.656], [1.258, 3.78, 14.291], [1.538, 0.02, 17.886], [2.99, 7.794, 15.4], [3.417, 2.936, 15.802], [7.818, 0.192, 13.924], [1.853, 9.773, 13.814], [5.824, 3.868, 14.8], [8.107, 6.804, 12.581], [1.167, 6.337, 12.614], [7.713, 4.08, 11.891], [8.871, 8.437, 17.81], [9.792, 3.005, 15.993], [5.76, 0.6, 17.815], [5.395, 10.432, 16.166], [5.96, 3.501, 16.976], [10.019, 4.297, 14.777], [3.652, 10.145, 15.991], [3.194, 2.317, 13.266], [7.348, 9.574, 18.144], [10.138, 5.139, 12.705], [9.965, 2.967, 11.501], [4.046, 6.764, 14.37]]}, "structure_after_r2SCAN": {"cell_angstrom": [10.5, 10.5, 29.0], "elements": "O O O O O O O O O Si O O Si Si O Si Si Si O O O O O O O Si O O O O O Si O O O O O O O O O O Si Si Si O Si O O O Si O O O Si Si O O Si Si Si O Si O Si Si O O Si O Si Si O Hf O O Hf Hf Hf O O Hf Hf O O O O Hf O O O O Hf Hf Hf Hf Hf O O O O Hf Hf O O O Hf O Hf O O O Hf Hf O O Hf O O Hf O Hf O O O Hf Hf O O O O O O Hf O O O O O O O O O O O O O O O Ti Pm Pm O Ti O O O O Ti O Ti O O Ti O O Ti", "tags": "01101110110101000101001000100111001000011100110111111101000100000100111121112212122111121122111111222112222212221121222222121221111122122212111111111111111111111111111", "positions_angstrom": [[2.528, 2.356, 7.9], [2.902, 8.561, 11.105], [9.605, 0.696, 10.458], [9.384, 2.866, 5.627], [0.697, 7.819, 13.495], [4.135, 5.421, 15.484], [8.084, 4.898, 14.45], [5.701, 1.542, 8.285], [4.233, 2.09, 10.521], [1.797, 8.043, 10.028], [9.777, 0.232, 5.897], [1.117, 6.808, 10.817], [1.121, 2.605, 8.674], [0.225, 1.578, 11.245], [4.651, 5.591, 5.357], [5.046, 5.304, 8.512], [5.757, 1.38, 6.672], [9.926, 9.737, 9.88], [10.267, 6.33, 7.713], [8.695, 5.832, 17.751], [6.161, 8.542, 8.015], [0.676, 4.146, 8.517], [4.529, 8.361, 13.07], [8.3, 8.687, 6.345], [2.06, 7.514, 8.498], [2.782, 2.344, 6.281], [4.064, 0.196, 12.282], [6.246, 7.569, 5.572], [6.214, 5.723, 7.48], [9.35, 8.614, 10.879], [1.0, 9.427, 9.838], [9.281, 4.433, 11.478], [2.756, 3.814, 5.593], [6.211, 10.37, 6.198], [6.87, 2.034, 10.426], [10.495, 1.789, 7.832], [9.468, 9.701, 8.351], [2.093, 6.323, 6.188], [4.251, 1.66, 6.059], [5.207, 9.189, 10.388], [1.346, 2.043, 10.148], [7.138, 7.614, 10.331], [6.706, 8.83, 6.518], [8.045, 3.649, 6.214], [4.284, 9.149, 11.709], [8.072, 1.697, 12.84], [3.29, 5.213, 6.176], [6.014, 6.292, 14.074], [0.852, 0.731, 12.42], [4.872, 6.656, 9.42], [4.217, 1.81, 12.112], [5.512, 4.026, 9.362], [5.625, 2.588, 12.613], [2.891, 6.088, 13.058], [1.117, 7.121, 7.227], [7.144, 2.585, 11.9], [1.428, 1.684, 5.632], [7.371, 4.934, 5.385], [9.78, 4.975, 8.479], [2.321, 2.705, 14.534], [6.162, 5.963, 5.874], [6.855, 2.518, 6.237], [9.676, 9.382, 6.781], [8.59, 4.231, 7.654], [10.389, 1.69, 6.201], [5.836, 7.984, 9.489], [3.717, 4.89, 7.706], [0.492, 8.458, 6.535], [7.992, 8.145, 11.606], [9.298, 5.151, 10.025], [5.531, 2.429, 9.593], [7.632, 6.439, 14.018], [3.465, 9.277, 23.471], [10.468, 4.455, 17.67], [10.445, 0.852, 19.856], [8.368, 7.499, 14.976], [1.716, 2.876, 23.04], [1.717, 8.125, 23.038], [10.502, 0.987, 16.406], [6.968, 6.836, 23.407], [3.632, 2.759, 18.619], [3.465, 5.461, 21.94], [5.216, 8.124, 23.039], [6.236, 0.821, 14.627], [0.623, 9.426, 15.755], [1.969, 5.055, 17.783], [1.482, 1.388, 15.022], [10.47, 0.212, 21.94], [0.015, 7.921, 19.725], [0.777, 2.541, 17.827], [10.464, 4.027, 23.464], [5.215, 9.592, 21.651], [1.801, 1.437, 19.207], [5.152, 1.616, 19.318], [5.065, 7.01, 19.355], [7.094, 4.481, 18.242], [3.759, 4.346, 17.23], [6.99, 5.792, 19.834], [10.467, 6.837, 23.407], [3.467, 1.587, 23.413], [1.717, 4.341, 21.649], [9.965, 7.764, 16.121], [2.443, 8.918, 16.98], [8.718, 9.596, 21.647], [1.718, 1.614, 21.459], [8.719, 6.866, 21.452], [8.716, 2.874, 23.033], [10.467, 9.279, 23.464], [8.614, 1.676, 19.365], [6.963, 4.025, 23.46], [5.213, 1.612, 21.453], [6.967, 1.586, 23.404], [8.759, 7.176, 19.305], [1.617, 6.738, 19.271], [5.216, 6.864, 21.455], [10.425, 5.65, 15.829], [5.214, 2.875, 23.034], [8.716, 4.344, 21.645], [8.722, 1.616, 21.451], [10.466, 5.46, 21.938], [1.719, 6.863, 21.455], [6.966, 0.209, 21.938], [3.513, 0.444, 19.828], [3.466, 4.028, 23.466], [8.885, 3.421, 18.46], [6.965, 5.461, 21.938], [3.466, 0.21, 21.944], [0.07, 5.378, 19.601], [6.431, 9.113, 16.426], [8.729, 0.611, 17.656], [3.45, 5.859, 19.902], [3.478, 8.076, 18.519], [1.719, 9.589, 21.647], [8.718, 8.127, 23.035], [6.826, 8.274, 19.108], [3.466, 6.836, 23.41], [10.466, 1.586, 23.41], [5.214, 4.342, 21.644], [1.059, 7.487, 17.416], [6.967, 9.277, 23.464], [7.052, 0.344, 19.746], [6.681, 2.931, 19.463], [5.232, 5.624, 17.984], [9.118, 0.295, 14.977], [7.483, 9.357, 12.566], [1.275, 3.887, 14.219], [1.543, 0.108, 17.747], [2.954, 7.858, 15.283], [3.482, 3.004, 15.632], [7.794, 0.202, 13.839], [1.897, 9.82, 13.792], [5.767, 4.004, 14.666], [8.113, 6.815, 12.507], [1.15, 6.406, 12.597], [7.71, 4.102, 11.852], [8.862, 8.524, 17.622], [9.792, 3.048, 15.853], [5.746, 0.672, 17.637], [5.356, 10.511, 15.992], [6.0, 3.608, 16.782], [9.997, 4.352, 14.657], [3.605, 10.21, 15.79], [3.137, 2.432, 13.114], [7.332, 9.67, 17.952], [10.116, 5.191, 12.669], [9.987, 2.993, 11.523], [4.028, 6.846, 14.263]]}, "notes_on_the_results": {"known_limit": "Where our DFT code holds a lanthanide's 4f shell in the core, it uses pslibrary's PAW files with an added f projector. That projector was set by agreement with VASP, so a repeat in VASP isn't wholly independent. "}, "run_times": ["melt and quench of 2 cells with the learned potential PET-MAD, 64 runs (167 atoms): 2,032 to 8,424 s each on 4 vCPUs (AMD EPYC, Intel Xeon).", "r²SCAN relaxation in our DFT code, 128 runs (167 atoms): 123 to 1,285 s each on 16 vCPUs (AMD EPYC, Intel Xeon).", "HSE06 single point in our DFT code, 4 runs (167 atoms): 502 to 1,219 s each on 16 vCPUs (AMD EPYC, Intel Xeon)."]}